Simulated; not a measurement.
{"formula": "CrSnO2", "space_group": "P6_3/mmc", "property": "lattice thermal conductivity", "of": {"temperature_K": 300}, "method": {"name": "the phonons' Boltzmann equation with three-phonon, four-phonon and isotope scattering but none by electrons or spins, and wave-like tunnelling between branches, on forces from r²SCAN+U", "program": "The DFT code, phono3py 4.13 and FourPhonon 1.3, with our own scripts for the force constants", "known_error": "In our test on six metals, against the lattice's part in published calculations that have the electrons' scattering, three came within 15% and three were about 2 to 4 times too high, and four carbides and nitrides that we checked for their high values were 4 to 9 times too high."}, "notes": ["The conductivity is a mean over directions, for the perfect lattice as it is at 0 K, whether or not that survives to this temperature.", "The force constants were fitted to the forces in 78 randomly displaced supercells, without the long-range forces of Born charges, which need a gap.", "The forces are those of the ferromagnetic state that was calculated, at 0 K. Heat that the spins carry is left out, and so is their scattering of phonons. That scattering would lower the lattice's part, above all where the spins are disordered.", "The strongest bonds set the cubic forces' share, which says little of a loosely held atom.", "The carriers' medians are weighted by the heat that each mode carries, and that of the free path needn't be the product of the other two. These medians follow whichever modes still carry the heat, so more scattering can raise them.", "The carriers' speed along a direction is only its part that way, and the figures that name no direction are of the mean.", "Branches are counted from the lowest at each wavevector.", "The phonons' mesh has 1,445 wavevectors, and a listed mode's share of the heat is that of all its equivalent wavevectors together. The modes nearest Γ also stand for the longer waves that the mesh misses, so their shares, and those of the lowest frequencies, depend on the mesh.", "Tunnelling between branches is in the conductivity, and is left out of the shares of the heat and of the medians.", "The grains' walls are taken to scatter every phonon. The values by axis within one grain include tunnelling.", "The crystal is taken as perfectly ordered, and any mixing of its elements on one kind of site, as in a solid solution, would usually lower the conductivity, and greatly if their masses differ widely.", "The heat capacity and the diffusivity too are the vibrations' alone.", "The supercells' electrons are smeared by 0.2 eV, which weakens any anomaly that comes from the Fermi surface.", "Wavevectors q are in the reciprocal axes of the conventional cell.", "The values leave out spin–orbit coupling.", "The remaining notes are on the crystal's structure and ground state.", "r²SCAN+U can choose the wrong magnetic order, or give one to a crystal that really has none."], "caution": "Some of these results are doubtful; see the notes after them.", "values": {"conductivity_W_per_m_K": 26, "conductivity_by_axis_W_per_m_K": {"a": 32, "b": 32, "c": 15}, "isotopically_pure_conductivity_W_per_m_K": 27, "conductivity_in_100_nm_grains_W_per_m_K": 16, "conductivity_by_axis_within_one_100_nm_grain_W_per_m_K": {"a": 22, "b": 22, "c": 5.0}, "frequency_below_which_heat_is_carried_in_100_nm_grains_cm-1": {"50%": 179, "90%": 305}, "percent_of_heat_by_the_lowest_three_branches_in_100_nm_grains": 17, "lattice_thermal_diffusivity_mm2_per_s": 11, "isochoric_heat_capacity_MJ_per_m3_K": 2.5, "heat_carriers": {"median_free_path_nm": 35, "median_speed_km_per_s": 4.4, "median_lifetime_ps": 7.5, "percent_of_heat_capacity_that_carries_half_the_heat": 3.4}, "heat_carriers_along_the_best_direction": {"median_speed_km_per_s": 3.5, "median_lifetime_ps": 6.6, "percent_of_heat_capacity_that_carries_half_the_heat": 2.6}, "heat_carriers_along_the_worst_direction": {"median_speed_km_per_s": 4.2, "median_lifetime_ps": 58, "percent_of_heat_capacity_that_carries_half_the_heat": 0.12}, "frequency_below_which_heat_is_carried_cm-1": {"50%": 117, "90%": 289}, "percent_of_heat_by_frequency_cm-1": {"0 to 50": 25, "50 to 100": 23, "100 to 150": 10, "150 to 200": 8, "200 to 250": 16, "250 to 300": 9, "300 to 350": 5, "over 350": 3}, "percent_of_heat_by_branch": {"1": 7, "2": 12, "3": 11, "4": 6, "5": 3, "6": 4, "7 to 24": 56}, "modes_that_carry_the_most_heat": [{"branch": 2, "at": "q = (1/17, 0, 1/5)", "equivalent_wavevectors": 12, "frequency_cm-1": 36, "speed_km_per_s": 4.7, "lifetime_ps": 100, "percent_of_heat": 4.5}, {"branch": 4, "at": "q = (1/17, 0, 1/5)", "equivalent_wavevectors": 12, "frequency_cm-1": 48, "speed_km_per_s": 4.6, "lifetime_ps": 53, "percent_of_heat": 2.3}, {"branch": 3, "at": "q = (0, 0, 1/5)", "equivalent_wavevectors": 2, "frequency_cm-1": 37, "speed_km_per_s": 7.2, "lifetime_ps": 150, "percent_of_heat": 2.2}, {"branch": 3, "at": "q = (1/17, 0, 0)", "equivalent_wavevectors": 6, "frequency_cm-1": 44, "speed_km_per_s": 5.2, "lifetime_ps": 56, "percent_of_heat": 1.9}, {"branch": 3, "at": "q = (1/17, 0, 2/5)", "equivalent_wavevectors": 12, "frequency_cm-1": 47, "speed_km_per_s": 4.2, "lifetime_ps": 69, "percent_of_heat": 1.9}, {"branch": 2, "at": "q = (1/17, 1/17, 1/5)", "equivalent_wavevectors": 12, "frequency_cm-1": 44, "speed_km_per_s": 4.7, "lifetime_ps": 47, "percent_of_heat": 1.6}, {"branch": 1, "at": "q = (1/17, 0, 1/5)", "equivalent_wavevectors": 12, "frequency_cm-1": 28, "speed_km_per_s": 2.7, "lifetime_ps": 110, "percent_of_heat": 1.6}, {"branch": 2, "at": "q = (2/17, 0, 1/5)", "equivalent_wavevectors": 12, "frequency_cm-1": 47, "speed_km_per_s": 4.5, "lifetime_ps": 44, "percent_of_heat": 1.3}], "heat_capacity_weighted_anharmonic_linewidth_percent_of_frequency": 2.0, "cubic_forces_at_classical_thermal_displacements_percent_of_harmonic": 16, "four_phonon_percent_of_heat_carrying_phonons_scattering": 12, "tunnelling_percent_of_conductivity": 1}, "structure": {"cell": {"a": 3.062, "c": 13.098}, "sites": [["Cr", "2a", 0, 0, 0], ["Sn", "2c", "1/3", "2/3", 0.25], ["O", "4f", "1/3", "2/3", 0.075]], "relaxed_in": "r²SCAN+U (U = 1 eV on Cr)", "starting_structure": "a calculated one from the Alexandria database"}, "ground_state": {"method": "r²SCAN+U", "program": "dft", "energy_above_hull_meV_per_atom": 96, "magnetic_order": "ferromagnetic", "kind_of_order_is_decided_in_this_method": false}, "notes_on_the_results": {"notes": ["In r²SCAN+U the crystal has no gap, or one of under 0.1 eV. Heat that electrons carry, which is most of a good metal's, is left out, and so is their scattering of phonons. In our test, InAs, InSb and black phosphorus, whose calculated gaps are under 0.1 eV, came within 13% of their measured conductivities. Cu, TiC and θ-TaN came within 15% of the lattice's part in published calculations that have that scattering, but W was 4 times as high. Al was about 2 to 3.5 times as high as published even without it. TiN, HfN, TaC and NbC, which were checked for their high values, were 4 to 9 times as high as published lattice parts.", "The conductivity would be 16% higher without four-phonon scattering, and 3% lower in the relaxation-time approximation.", "Our own correction for the longest sound waves, which phono3py's mesh samples poorly, gives 6% of the conductivity.", "By the fitted force constants, the lowest optical mode at Γ is 42 cm⁻¹, moving the atoms mostly perpendicular to c, with 100% of its kinetic energy on Sn; and the lowest mode of the waves that double the cell, at A, is 28 cm⁻¹, moving the atoms mostly perpendicular to c, with 68% of its kinetic energy on Sn, 20% on Cr and 12% on O. Under 40 cm⁻¹ the fit can be off by tens of cm⁻¹, and can hide a weak instability. A mode can be low because its atoms are heavy, so these shares needn't show which atom is held most loosely.", "A separate calculation of its harmonic spectrum, by frozen waves, found no imaginary mode at its own wavevectors.", "The remaining notes are on the crystal's structure and ground state.", "The magnetic order is undecided, since the lowest states are too close to rank with confidence.", "The crystal comes out as a metal with its U, which suits insulators: a U favours moments, and an order of charges or orbitals that would open a gap can be missed."]}, "run_times": {"this_property": ["Drawing of randomly displaced supercells: 1 s on 4 vCPUs (AMD EPYC).", "r²SCAN+U single point, 82 runs (spin-polarised): from 22 s (24 atoms, 50 k-points) to 2.9 min (40 atoms, 105 k-points) on 16 vCPUs (AMD EPYC), summing to 2.3 h.", "phono3py and FourPhonon, phonon Boltzmann transport with three-phonon scattering and randomly sampled four-phonon processes, after a fit of force constants to given forces (8 atoms, 1,445 three-phonon q-points): 2.7 min on 16 vCPUs (AMD EPYC).", "Together these used 37 vCPU-hours."]}}